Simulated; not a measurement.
{"formula": "LiLaPdGe2", "space_group": "I-4m2", "property": "plasma frequency and Fermi velocity", "method": {"name": "r²SCAN", "program": "The DFT code and BoltzTraP2 26.3.1", "known_error": "In our tests on 28 metals, its plasma frequencies missed the measured ones by 13% in the median and were mostly too high, most of all in the magnets Fe and FeSn, at 1.7 and 2.6 times the measured."}, "notes": ["BoltzTraP2 interpolated the bands from 180 irreducible k-points. The sums over the Fermi surface are at 300 K, without spin–orbit coupling. The plasma frequency is Drude's, unscreened. All electrons are taken to have one mean free path λ, which isn't calculated. Correlations that make electrons heavier are left out."], "structure": {"cell": {"a": 4.28, "c": 10.57}, "sites": [["Li", "2a", 0, 0, 0], ["La", "2c", 0, 0.5, 0.25], ["Pd", "2b", 0, 0, 0.5], ["Ge", "4f", 0, 0.5, 0.6321]], "relaxed_in": "r²SCAN", "starting_structure": "a calculated one from the Alexandria database"}, "values": {"plasma_frequency_eV": 4.71, "rms_fermi_velocity_1e5_m_per_s": 6.4, "resistivity_times_mean_free_path_1e-16_ohm_m2": 14.6, "lowest_plasma_frequency_eV": 4.28, "highest_plasma_frequency_eV": 5.46, "resistivity_times_mean_free_path_along_best_axis_1e-16_ohm_m2": 10.9, "resistivity_times_mean_free_path_along_worst_axis_1e-16_ohm_m2": 17.6}, "ground_state": {"method": "r²SCAN", "program": "dft", "energy_above_hull_meV_per_atom": 0, "magnetic_order": "none"}, "notes_on_the_results": {"notes": ["The plasma frequency is 4.28 eV in the ab plane and 5.46 along c, with a root mean square of 4.71. On their own k-mesh, these sums have 0.40 states per eV and atom at the Fermi level.", "The resistivity times λ is 17.6 × 10⁻¹⁶ Ω m² in the ab plane and 10.9 along c, with a harmonic mean of 14.6."]}, "run_times": {"this_property": ["r²SCAN single point with band energies, 3 runs (5 atoms, 512 k-points): from 14 s (bands at 89 k-points) to 18 s (bands at 180 k-points) on 4 vCPUs, summing to 46 s.", "BoltzTraP2, band interpolation and Boltzmann transport, 2 runs (5 atoms, 3 bands): 7 s (89 irreducible k-points) and 7 s (180 irreducible k-points) on 4 vCPUs (AMD EPYC).", "Together these used 4.0 vCPU-minutes."]}}